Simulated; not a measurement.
{"material": "amorphous SiO₂/largely crystalline HfO₂ with an oxide layer of 75% Ga and 25% Te", "family": "dipole layers between amorphous silica and largely crystalline hafnia", "design": {"dopant": "Te", "codopant": "Ga", "share": 75}, "added_cations_1e14_per_cm2": {"Ga": 5.44, "Te": 1.81}, "method": "Learned potentials made this structure. NEP89 quenched the two films, and PET-MAD relaxed them, and then, with every mass set to 25 u, melted the middle of the stack at 5000 K, held it at 3200 K for 4.5 ps, cooled it to 1400 K in 9 ps and then to 100 K, and relaxed it. r²SCAN at 500 eV (PAW, Γ point, dipole correction) then relaxed it for up to 12 steps, towards 0.12 eV/Å. Atoms tagged 0 stayed where the potentials put them, and those tagged 2 moved as one body. The undoped stacks' and crystalline oxides' values were calculated beforehand in the DFT code, with the same PAW files. A threshold shift is the vacuum step of a blank, which is the same stack with a layer of HfO₂, less this stack's.", "check_against_measurements": "This method missed its check: for six elements, differences between mean shifts were 0.32 V off, where 0.25 was allowed and predicting no change gives 0.44. That supports a large change's direction, and not its size. The other quantities are unchecked. No measured shift was compared for Ga. No measured shift was compared for Te.", "limits": "There is no silicon channel, gate metal or fixed charge, and the layer was put at the interface by hand. The potentials have no explicit long-range electrostatics. PET-MAD's energies favour large dipoles more than r²SCAN's do, so it probably exaggerates differences between layers. The slab's free faces can set its gap. The melt's height is fixed by an assumed volume for each oxide, which the added thickness mostly repeats.", "note": "This is one small glass. Its step scatters from glass to glass by 0.6 to 1.2 V, depending on the layer, so only the mean of many is a prediction. A state's shares are as the DFT code divides it among the atoms, and another division would give other shares.", "zero_of_the_shifts": "The blank only adds HfO₂ to HfO₂, which should shift nothing, yet its vacuum step lies 0.26 ± 0.05 V from that of the stack with no layer, for an unknown cause. So the zero of these shifts is unsure by about that much, and those from the blank were mostly more negative than the measured ones. This layer's mean shift is negative from the blank and positive from the stack with no layer, so the calculation doesn't show which way it moves a threshold.", "threshold_shift_of_all_cells_V": {"mean": -0.071, "standard_error": 0.067, "cells": 128, "mean_from_the_stack_with_no_layer": 0.193}, "r2SCAN": {"vacuum_step_hafnia_less_silica_eV": -2.481, "slab_gap_eV": 3.693, "highest_filled_state_shares": {"O": 0.95, "Si": 0.04, "Hf": 0.0, "Te": 0.0, "Ga": 0.02}, "lowest_empty_state_shares": {"O": 0.44, "Si": 0.0, "Hf": 0.04, "Te": 0.5, "Ga": 0.01}, "threshold_shift_V": 0.557, "largest_force_left_eV_per_angstrom": 0.107, "dopants": {"Ga": {"effective_coordination_number": 4.08, "oxygen_bond_angstrom": 1.857, "share_of_its_oxygens_on_Si": 0.3, "share_of_its_oxygens_on_Hf": 0.65}, "Te": {"effective_coordination_number": 3.09, "oxygen_bond_angstrom": 1.911, "share_of_its_oxygens_on_Si": 0.14, "share_of_its_oxygens_on_Hf": 0.71}}, "Si_O_Si_bridges": 43, "oxygens_on_one_Si": 10, "O_O_bonds": 0}, "structure_from_the_learned_potentials": {"cell_angstrom": [10.5, 10.5, 29.0], "elements": "O O O O O Si O Si O O O O Si O Si O Si O Si O O O O Si O Si Si Si O Si O O O Si O Si Si O Si Si O O Si O O Si O Si O O O O O O O Si Si O O O O Si O O O O O O Si O O Si O O O O Hf O Hf Hf Hf Hf O O O O O O O Hf O O O O O O Hf O Hf Hf O O O O O O Hf O O O O Hf O Hf O O O Hf O Hf O O O O Hf O O O O O Hf Hf Hf O O Hf Hf O O Hf O Hf Hf Hf O Te O Ga Ga Ga Ga Te O O O O O O O Ga O O O O Ga", "tags": "111010001010100110011111111010010001111111010010001100111010000001000010112111222221212221211121221211112122112121212222221122122212111112112112111111111111111111111", "positions_angstrom": [[3.596, 2.031, 9.94], [2.553, 7.926, 10.117], [0.853, 8.426, 17.748], [7.817, 4.798, 8.065], [10.131, 3.332, 15.767], [1.522, 1.25, 6.314], [5.402, 3.393, 7.808], [4.64, 0.647, 6.445], [1.477, 6.351, 13.869], [2.52, 8.545, 5.494], [4.357, 4.375, 9.913], [1.077, 5.396, 6.794], [4.158, 0.641, 9.4], [9.558, 6.74, 8.026], [8.636, 4.002, 6.908], [9.507, 1.009, 9.454], [3.407, 7.252, 11.339], [3.071, 0.876, 6.2], [10.462, 2.067, 8.667], [4.938, 7.293, 10.754], [3.314, 8.016, 12.846], [7.44, 6.715, 9.719], [5.886, 10.351, 13.0], [7.428, 6.283, 13.485], [8.981, 2.788, 11.343], [2.743, 7.355, 14.238], [6.958, 9.092, 13.156], [1.106, 8.886, 6.211], [6.606, 5.892, 12.148], [4.436, 5.568, 5.813], [0.708, 10.421, 5.751], [0.58, 3.023, 9.849], [4.964, 9.688, 5.811], [10.241, 6.297, 6.606], [1.336, 2.779, 5.708], [9.81, 10.246, 13.521], [4.204, 3.109, 10.988], [7.539, 0.639, 11.154], [5.999, 0.738, 11.597], [9.019, 1.207, 11.0], [0.426, 4.195, 12.298], [9.51, 5.116, 10.148], [2.011, 4.146, 6.341], [10.425, 0.712, 14.71], [1.316, 8.785, 7.838], [4.153, 4.334, 8.292], [3.342, 3.351, 12.297], [5.995, 3.208, 6.283], [0.04, 7.7, 5.828], [4.352, 5.691, 7.433], [9.994, 0.395, 12.051], [8.258, 9.87, 13.716], [7.597, 3.036, 6.178], [9.241, 5.176, 5.939], [2.84, 10.284, 9.212], [10.171, 3.85, 10.938], [6.514, 7.066, 10.996], [9.753, 3.099, 7.649], [6.758, 7.719, 14.099], [5.626, 4.54, 5.418], [3.855, 8.33, 7.733], [4.02, 8.399, 6.103], [4.667, 7.1, 5.367], [5.421, 1.825, 5.679], [1.115, 1.322, 7.859], [5.098, 10.458, 10.518], [2.792, 3.655, 7.694], [5.012, 0.698, 8.029], [2.661, 8.774, 8.755], [3.067, 4.83, 5.299], [5.554, 2.312, 11.609], [8.626, 5.834, 8.994], [9.397, 8.822, 16.227], [5.051, 4.077, 16.074], [2.236, 2.126, 23.7], [7.667, 0.468, 18.091], [4.148, 9.403, 19.634], [6.985, 2.954, 19.05], [7.486, 8.524, 23.273], [2.234, 5.938, 22.178], [0.486, 8.525, 23.276], [0.486, 3.274, 23.275], [7.486, 7.051, 21.885], [9.331, 0.419, 20.078], [0.485, 9.776, 21.691], [9.673, 6.287, 15.704], [0.486, 1.802, 21.885], [5.737, 7.379, 23.699], [0.486, 4.526, 21.693], [2.208, 7.008, 18.333], [9.234, 9.818, 23.646], [5.817, 8.441, 19.944], [2.274, 5.833, 20.024], [0.449, 5.94, 18.114], [9.235, 2.126, 23.699], [4.338, 2.718, 18.833], [3.986, 8.524, 23.276], [7.485, 1.801, 21.885], [5.915, 1.561, 18.225], [5.735, 5.938, 22.177], [8.064, 5.559, 17.701], [9.643, 3.17, 18.768], [7.387, 2.859, 16.219], [7.151, 8.203, 17.709], [2.235, 7.377, 23.701], [2.301, 8.458, 19.77], [5.735, 0.688, 22.175], [9.236, 7.377, 23.701], [5.752, 0.466, 19.964], [0.217, 0.388, 17.799], [3.984, 4.524, 21.694], [0.532, 9.667, 19.493], [7.485, 9.775, 21.689], [0.698, 9.602, 15.96], [3.984, 9.774, 21.692], [5.181, 9.182, 15.786], [2.233, 9.819, 23.649], [2.235, 0.689, 22.176], [0.486, 7.052, 21.886], [9.236, 0.689, 22.174], [5.736, 2.128, 23.7], [5.735, 4.57, 23.651], [2.079, 3.332, 19.782], [9.247, 5.572, 20.14], [7.486, 3.273, 23.276], [3.986, 1.802, 21.886], [2.79, 5.83, 11.582], [3.985, 7.05, 21.889], [7.483, 4.525, 21.692], [2.233, 4.568, 23.652], [7.506, 4.729, 19.513], [9.236, 5.938, 22.176], [7.478, 9.46, 19.553], [2.207, 8.293, 15.464], [7.355, 5.055, 14.566], [1.274, 2.335, 15.467], [3.838, 4.491, 19.542], [9.235, 4.567, 23.649], [2.182, 0.5, 19.961], [8.675, 4.547, 16.041], [5.736, 9.819, 23.648], [0.415, 4.481, 19.537], [9.34, 7.379, 17.514], [3.986, 3.273, 23.277], [4.122, 7.937, 17.963], [5.611, 7.608, 16.711], [3.277, 5.329, 17.674], [9.269, 1.411, 18.472], [3.409, 4.851, 15.861], [2.634, 1.834, 18.75], [2.111, 4.647, 12.772], [5.956, 2.85, 15.016], [7.107, 8.437, 11.677], [0.182, 8.89, 13.886], [2.342, 3.874, 14.709], [8.933, 6.604, 13.026], [5.258, 1.41, 16.12], [3.853, 6.397, 14.963], [4.028, 0.225, 18.026], [3.973, 0.007, 16.166], [5.663, 5.442, 19.917], [2.349, 0.46, 15.546], [9.264, 8.44, 19.33], [2.016, 2.553, 17.204], [10.283, 7.034, 14.093]]}, "structure_after_r2SCAN": {"cell_angstrom": [10.5, 10.5, 29.0], "elements": "O O O O O Si O Si O O O O Si O Si O Si O Si O O O O Si O Si Si Si O Si O O O Si O Si Si O Si Si O O Si O O Si O Si O O O O O O O Si Si O O O O Si O O O O O O Si O O Si O O O O Hf O Hf Hf Hf Hf O O O O O O O Hf O O O O O O Hf O Hf Hf O O O O O O Hf O O O O Hf O Hf O O O Hf O Hf O O O O Hf O O O O O Hf Hf Hf O O Hf Hf O O Hf O Hf Hf Hf O Te O Ga Ga Ga Ga Te O O O O O O O Ga O O O O Ga", "tags": "111010001010100110011111111010010001111111010010001100111010000001000010112111222221212221211121221211112122112121212222221122122212111112112112111111111111111111111", "positions_angstrom": [[3.594, 2.056, 9.841], [2.598, 7.838, 10.079], [1.022, 9.008, 17.505], [7.817, 4.798, 8.065], [10.461, 3.692, 15.365], [1.522, 1.25, 6.314], [5.402, 3.393, 7.808], [4.64, 0.647, 6.445], [1.665, 6.687, 13.688], [2.52, 8.545, 5.494], [4.308, 4.416, 9.907], [1.077, 5.396, 6.794], [4.164, 0.645, 9.39], [9.558, 6.74, 8.026], [8.636, 4.002, 6.908], [9.382, 1.109, 9.38], [3.618, 7.474, 11.304], [3.071, 0.876, 6.2], [10.462, 2.067, 8.667], [5.106, 7.615, 10.66], [3.398, 8.428, 12.673], [7.516, 6.802, 9.71], [5.979, 10.512, 12.999], [7.678, 6.562, 13.408], [9.079, 2.91, 11.421], [2.923, 7.695, 14.062], [7.145, 9.349, 13.098], [1.106, 8.886, 6.211], [6.717, 6.166, 12.17], [4.436, 5.568, 5.813], [0.708, 10.421, 5.751], [0.598, 3.013, 9.854], [4.964, 9.688, 5.811], [10.241, 6.297, 6.606], [1.336, 2.779, 5.708], [9.986, 10.517, 13.332], [4.087, 3.132, 10.932], [7.512, 0.897, 11.152], [5.98, 0.894, 11.602], [9.012, 1.364, 10.936], [0.548, 4.502, 12.179], [9.534, 5.141, 10.116], [2.011, 4.146, 6.341], [10.668, 1.067, 14.396], [1.316, 8.785, 7.838], [4.153, 4.334, 8.292], [3.053, 3.315, 12.111], [5.995, 3.208, 6.283], [0.04, 7.7, 5.828], [4.352, 5.691, 7.433], [10.084, 0.505, 11.811], [8.434, 10.173, 13.604], [7.597, 3.036, 6.178], [9.241, 5.176, 5.939], [2.858, 10.252, 9.288], [10.257, 3.939, 10.917], [6.649, 7.294, 10.966], [9.753, 3.099, 7.649], [7.036, 7.986, 14.08], [5.626, 4.54, 5.418], [3.855, 8.33, 7.733], [4.02, 8.399, 6.103], [4.667, 7.1, 5.367], [5.421, 1.825, 5.679], [1.115, 1.322, 7.859], [5.122, 10.556, 10.544], [2.792, 3.655, 7.694], [5.012, 0.698, 8.029], [2.661, 8.774, 8.755], [3.067, 4.83, 5.299], [5.432, 2.429, 11.658], [8.626, 5.834, 8.994], [9.616, 9.315, 15.943], [5.375, 4.565, 15.81], [2.488, 2.803, 23.334], [7.925, 1.076, 17.734], [4.4, 10.035, 19.28], [7.28, 3.571, 18.784], [7.737, 9.201, 22.907], [2.486, 6.614, 21.812], [0.737, 9.202, 22.91], [0.737, 3.95, 22.909], [7.737, 7.728, 21.519], [9.63, 1.165, 19.7], [0.736, 10.452, 21.325], [9.881, 6.706, 15.511], [0.738, 2.479, 21.519], [5.988, 8.056, 23.333], [0.738, 5.202, 21.326], [2.464, 7.649, 17.93], [9.485, 10.495, 23.28], [6.062, 9.08, 19.644], [2.494, 6.455, 19.655], [0.714, 6.509, 17.744], [9.486, 2.803, 23.333], [4.621, 3.341, 18.518], [4.238, 9.201, 22.91], [7.736, 2.478, 21.519], [6.217, 2.231, 17.829], [5.986, 6.614, 21.811], [8.228, 6.187, 17.429], [9.884, 3.885, 18.088], [7.665, 3.33, 16.111], [7.391, 8.792, 17.417], [2.486, 8.054, 23.335], [2.555, 9.089, 19.398], [5.986, 1.365, 21.808], [9.487, 8.054, 23.334], [6.025, 1.112, 19.594], [0.482, 0.984, 17.421], [4.235, 5.2, 21.328], [0.773, 10.308, 19.15], [7.736, 10.452, 21.323], [0.958, 10.031, 15.68], [4.235, 10.451, 21.326], [5.452, 9.64, 15.504], [2.484, 10.496, 23.283], [2.486, 1.366, 21.81], [0.737, 7.729, 21.52], [9.487, 1.366, 21.808], [5.987, 2.805, 23.334], [5.986, 5.246, 23.285], [2.292, 3.934, 19.344], [9.492, 6.18, 19.772], [7.737, 3.95, 22.91], [4.237, 2.478, 21.52], [3.42, 5.996, 11.833], [4.236, 7.727, 21.523], [7.734, 5.201, 21.326], [2.484, 5.245, 23.286], [7.692, 5.377, 19.193], [9.487, 6.615, 21.81], [7.698, 10.107, 19.209], [2.376, 8.546, 15.376], [7.704, 5.327, 14.495], [1.607, 2.703, 15.062], [4.066, 5.108, 19.195], [9.486, 5.244, 23.282], [2.455, 1.137, 19.607], [9.131, 4.901, 16.031], [5.987, 10.496, 23.282], [0.665, 5.119, 19.165], [9.516, 7.937, 17.264], [4.237, 3.95, 22.91], [4.39, 8.517, 17.68], [5.872, 8.103, 16.461], [3.53, 5.9, 17.352], [9.53, 2.04, 18.025], [3.705, 5.28, 15.601], [2.942, 2.425, 18.367], [2.253, 4.909, 12.641], [6.394, 3.459, 14.729], [7.28, 8.662, 11.629], [0.406, 9.199, 13.688], [2.664, 4.306, 14.452], [9.132, 6.893, 12.835], [5.58, 1.958, 15.724], [4.129, 6.829, 14.716], [4.332, 0.839, 17.663], [4.326, 0.557, 15.804], [5.868, 6.102, 19.562], [2.644, 0.809, 15.195], [9.489, 9.101, 19.057], [2.409, 3.019, 16.757], [10.486, 7.362, 13.886]]}, "run_times": ["melt and quench of 2 cells with the learned potential PET-MAD, 64 runs (165 atoms): 2,039 to 6,008 s each on 4 vCPUs (AMD EPYC, Intel Xeon).", "r²SCAN relaxation, 128 runs (165 atoms): 120 to 684 s each on 16 vCPUs (AMD EPYC, Intel Xeon).", "HSE06 single point, 4 runs (165 atoms): 611 to 783 s each on 16 vCPUs (AMD EPYC)."]}